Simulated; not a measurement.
{"formula": "BaCuRuF7", "space_group": "Cc", "property": "electric field gradients and quadrupole couplings", "method": {"name": "r²SCAN", "program": "dft", "known_error": "In our tests on 74 crystals, none a known magnet or with a U, 83 quadrupole couplings lay typically 10% from the measured ones, but small ones can be far off, and in four salts with nearly degenerate d orbitals Fe's Mössbauer splittings were mostly 1.6 to 3 times too large."}, "notes": ["The gradients are for atoms at rest. Vzz is the tensor's principal value of largest size. A coupling is the size of eQVzz/h, for the isotope's tabulated quadrupole moment Q (Stone, IAEA, INDC(NDS)-0833, 2021). A site's number counts its element's sites in the structure's order.", "The gradients are those of the magnetic state, whose order, uneven filling of the orbitals or slight distortion can give a site a gradient or an asymmetry that the structure's symmetry forbids. Where it makes a site's atoms differ, the largest is given. An NQR line leaves out the hyperfine field of that order, which would split it.", "The remaining notes are on the crystal's structure and ground state.", "r²SCAN can choose the wrong magnetic order, or give one to a crystal that really has none."], "caution": "Some of these results are doubtful; see the notes after them.", "structure": {"cell": {"a": 10.822, "b": 10.066, "c": 5.642, "beta": 119.44}, "sites": [["Ba", "4a", 0, 0.1818, 0], ["Cu", "4a", 0.1906, 0.404, 0.6244], ["Ru", "4a", 0.3185, 0.1151, 0.8638], ["F", "4a", 0.0132, 0.3105, 0.5169], ["F", "4a", 0.1248, 0.4253, 0.2386], ["F", "4a", 0.1286, 0.0493, 0.7466], ["F", "4a", 0.2608, 0.2852, 0.9731], ["F", "4a", 0.265, 0.1936, 0.5095], ["F", "4a", 0.3749, 0.457, 0.7252], ["F", "4a", 0.3749, 0.0554, 0.2415]], "relaxed_in": "r²SCAN", "starting_structure": "a calculated one from the Open Quantum Materials Database"}, "values": {"sites": {"Ba": {"Vzz_1e21_V_per_m2": -7.25, "asymmetry": 0.28, "isotope": "137Ba", "quadrupole_coupling_size_MHz": 41.4, "highest_NQR_line_MHz": 20.9}, "Cu": {"Vzz_1e21_V_per_m2": 20.1, "asymmetry": 0.94, "Vzz_axis": "towards a neighbouring F", "isotope": "63Cu", "quadrupole_coupling_size_MHz": 107, "highest_NQR_line_MHz": 60.8}, "Ru": {"Vzz_1e21_V_per_m2": -19.9, "asymmetry": 0.08, "isotope": "101Ru", "quadrupole_coupling_size_MHz": 221, "highest_NQR_line_MHz": 66.4}, "F1": {"Vzz_1e21_V_per_m2": 10.9, "asymmetry": 0.25}, "F2": {"Vzz_1e21_V_per_m2": -7.06, "asymmetry": 0.93}, "F3": {"Vzz_1e21_V_per_m2": 12.4, "asymmetry": 0.25}, "F4": {"Vzz_1e21_V_per_m2": 9.99, "asymmetry": 0.73}, "F5": {"Vzz_1e21_V_per_m2": 11.8, "asymmetry": 0.45}, "F6": {"Vzz_1e21_V_per_m2": 9.77, "asymmetry": 0.36}, "F7": {"Vzz_1e21_V_per_m2": 13.4, "asymmetry": 0.68}}}, "ground_state": {"method": "r²SCAN", "program": "dft", "energy_above_hull_meV_per_atom": 39, "magnetic_order": "ferromagnetic"}, "notes_on_the_results": {"notes": ["By Löwdin's projections, Cu's d orbitals hold 9.23 electrons, and dxy + dx²−y² − (dxz + dyz)/2 − dz² is +0.61, with z along the axis of Vzz. These counts move charge from anions to cations, so they compare only between sites with like neighbours, and to about 0.03 electron. A positive imbalance makes Vzz more positive, but uneven p orbitals, which aren't counted, often outweigh it.", "Where the asymmetry is near 1, Vzz's sign and axis say little.", "The remaining notes are on the crystal's structure and ground state.", "Without a U, the gap in r²SCAN of a compound with moments on an open d shell can be several times too narrow.", "The ground state leaves out spin–orbit coupling, which is strong on Ru, and can change or remove the moments, and with them the order and any gap."]}, "run_times": {"this_property": ["r²SCAN single point with electric field gradients (20 atoms, 144 k-points, spin-polarised): 1.8 min on 16 vCPUs (AMD EPYC).", "r²SCAN single point (20 atoms, 144 k-points, spin-polarised): 2.5 min on 16 vCPUs (AMD EPYC).", "Together these used 68 vCPU-minutes."]}}